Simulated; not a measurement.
{"formula": "LiCaYBr6", "space_group": "P-31c", "property": "point defect", "of": {"defect": "Na on Ca's site"}, "method": {"name": "HSE06 supercell at one k-point, with the atoms held where r²SCAN+rVV10 left them after a search in PBEsol, and corrected for its size", "program": "VASP 6.6.1, with our DFT code for the band gap and the permittivities, and pydefect 0.10.1 for the correction", "known_error": "Only two deep acceptors' levels were checked, which were 0.06 and 0.13 eV deeper than measured; it binds localised holes less deeply than our study in r²SCAN, by up to 2 eV in the widest gaps."}, "notes": ["Charges from +3 to −1 were calculated, in a supercell of 54 atoms whose images lie 12.0 Å apart. There, at one mean-value k-point, away from Γ, VASP relaxed 19 defect structures with PBEsol, and then, with r²SCAN+rVV10, the best at each charge that the defect held. A relaxation stops, often at its first step in the second functional, once it is predicted to gain under 4 meV more in the first or 8 meV in the second, and that gain is counted. One that runs out of steps may have up to 50 meV left. The size correction (after Kumagai and Oba) uses a static permittivity of 8.3 to 8.7 by axis.", "Only the nearest neighbours are listed, so longer bonds may be left out.", "The remaining notes are on the crystal's structure and ground state.", "The gap of a halide in r²SCAN+rVV10 is typically 25 to 35% too narrow, by our tests."], "caution": "Some of these results are doubtful; see the notes after them.", "values": {"host_band_gap_eV": 5.22, "stable_charges": [0, -1], "further_charges_may_be_stable": true, "transition_levels": [{"charges": "0/-1", "above_valence_band_eV": null, "below_conduction_band_eV": null}]}, "structure": {"cell": {"a": 6.932, "c": 12.756}, "sites": [["Li", "2c", "1/3", "2/3", 0.25], ["Ca", "2b", 0, 0, 0], ["Y", "2d", "2/3", "1/3", 0.25], ["Br", "12i", 0.0074, 0.3499, 0.127]], "relaxed_in": "r²SCAN+rVV10", "starting_structure": "a calculated one from the Alexandria database"}, "ground_state": {"method": "r²SCAN+rVV10", "program": "our DFT code", "energy_above_hull_meV_per_atom": 9, "magnetic_order": "none"}, "notes_on_the_results": {"notes": ["VASP then ran HSE06 on two of the defect's structures and on the perfect cell, with the atoms held. Those are the states that were stable in r²SCAN or might become so, and the hybrid hasn't tested any other charge. The valence-band top is the perfect cell's highest level, moved by r²SCAN's step from its k-point to the true top, and the gap of 5.2 eV is HSE06's by our DFT code.", "As the Fermi level rises through the gap, the defect's charge goes from 0 to −1. (0/−1) isn't settled: at a charge of 0, the study in r²SCAN, with self-interaction taken out, traps its hole, and the hybrid binds it less than that study does, and by under 0.6 eV if at all, on a structure from that study. It isn't known whether the defect can turn positive.", "Counting from the valence-band top, the study from r²SCAN+rVV10's energies, in the same gap, has (0/−1) at 1.09 eV. That study's energy at a charge of 0 isn't plain r²SCAN's, whose self-interaction tends to spread a carrier. The trapped hole's energy is taken from its orbital, as calculated in the same structure without that carrier.", "At a charge of −1, it has 6 Br at 2.93 Å, where Ca had 6 Br at 2.90 Å.", "With self-interaction taken out, the study in r²SCAN traps a hole 1.09 eV from the valence-band top, at a charge of 0. Methods can differ by half an eV or more on such a carrier, even on one structure.", "These further numbers aren't settled. A state at a charge of 0 isn't counted, since a carrier is bound less than in r²SCAN with its self-interaction taken out. If it is counted, then by HSE06's own states, at 0 and −1, (0/−1) lies 0.44 eV above the valence-band top.", "No starting structure put a second hole into the first one's distortion, so a state with two may lie lower than any here, which would deepen its level or add one.", "HSE06 often makes so wide a gap too narrow, by a few tenths of an eV or, in the widest, by over 2 eV, so levels may lie further from one edge or both than is given, and one just inside the true gap may be missed."]}, "run_times": {"this_property": ["Our DFT code, r²SCAN single point, 2 runs (18 atoms): 13 s (32 k-points) and 17 s (75 k-points) on 4 vCPUs (Intel Xeon).", "Our DFT code, r²SCAN single point with band energies (18 atoms, 32 k-points, bands at 25 k-points): 7 s on 16 vCPUs (Intel Xeon).", "Our DFT code, r²SCAN single point with band energies, 2 runs (18 atoms): 18 s (48 k-points, bands at 4 k-points) and 19 s (32 k-points, bands at 9 k-points) on 4 vCPUs (Intel Xeon).", "Our DFT code, HSE06 single point (18 atoms, 12 k-points): 29 s on 16 vCPUs (Intel Xeon).", "Our DFT code, r²SCAN DFPT Γ-point phonons, permittivity and Born charges with their ground state (18 atoms, 32 k-points, further k-points of its own for the field's response): 39 s on 16 vCPUs (Intel Xeon).", "pydefect, finite-size charge corrections, 26 runs: 2 to 4 s each on 4 vCPUs, summing to 62 s.", "Its runs, timed or not, include those on the perfect crystal, and the semilocal search for the defect's structures."]}}